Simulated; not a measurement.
{"material": "amorphous SiO₂/largely crystalline HfO₂ with an oxide layer of 75% Ga and 25% W", "family": "dipole layers between amorphous silica and largely crystalline hafnia", "design": {"dopant": "W", "codopant": "Ga", "share": 75}, "added_cations_1e14_per_cm2": {"Ga": 5.44, "W": 1.81}, "method": "Learned potentials made this structure. NEP89 quenched the two films, and PET-MAD relaxed them, and then, with every mass set to 25 u, melted the middle of the stack at 5000 K, held it at 3200 K for 4.5 ps, cooled it to 1400 K in 9 ps and then to 100 K, and relaxed it. r²SCAN at 500 eV (PAW, Γ point, dipole correction) then relaxed it for up to 12 steps, towards 0.12 eV/Å. Atoms tagged 0 stayed where the potentials put them, and those tagged 2 moved as one body. The undoped stacks' and crystalline oxides' values were calculated beforehand in the DFT code, with the same PAW files. A threshold shift is the vacuum step of a blank, which is the same stack with a layer of HfO₂, less this stack's.", "check_against_measurements": "This method missed its check: for six elements, differences between mean shifts were 0.32 V off, where 0.25 was allowed and predicting no change gives 0.44. That supports a large change's direction, and not its size. The other quantities are unchecked. No measured shift was compared for Ga. No measured shift was compared for W.", "limits": "There is no silicon channel, gate metal or fixed charge, and the layer was put at the interface by hand. The potentials have no explicit long-range electrostatics. PET-MAD's energies favour large dipoles more than r²SCAN's do, so it probably exaggerates differences between layers. The slab's free faces can set its gap. The melt's height is fixed by an assumed volume for each oxide, which the added thickness mostly repeats.", "note": "This is one small glass. Its step scatters from glass to glass by 0.6 to 1.2 V, depending on the layer, so only the mean of many is a prediction. A state's shares are as the DFT code divides it among the atoms, and another division would give other shares.", "zero_of_the_shifts": "The blank only adds HfO₂ to HfO₂, which should shift nothing, yet its vacuum step lies 0.26 ± 0.05 V from that of the stack with no layer, for an unknown cause. So the zero of these shifts is unsure by about that much, and those from the blank were mostly more negative than the measured ones.", "threshold_shift_of_all_cells_V": {"mean": 0.185, "standard_error": 0.071, "cells": 127, "mean_from_the_stack_with_no_layer": 0.453}, "r2SCAN": {"vacuum_step_hafnia_less_silica_eV": -1.499, "slab_gap_eV": 3.555, "highest_filled_state_shares": {"Si": 0.0, "O": 0.93, "Hf": 0.07, "Ga": 0.0, "W": 0.0}, "lowest_empty_state_shares": {"Si": 0.0, "O": 0.39, "Hf": 0.09, "Ga": 0.01, "W": 0.51}, "threshold_shift_V": -0.102, "largest_force_left_eV_per_angstrom": 0.092, "dopants": {"Ga": {"effective_coordination_number": 4.18, "oxygen_bond_angstrom": 1.876, "share_of_its_oxygens_on_Si": 0.24, "share_of_its_oxygens_on_Hf": 0.62}, "W": {"effective_coordination_number": 4.31, "oxygen_bond_angstrom": 1.804, "share_of_its_oxygens_on_Si": 0.11, "share_of_its_oxygens_on_Hf": 0.56}}, "Si_O_Si_bridges": 44, "oxygens_on_one_Si": 8, "O_O_bonds": 0}, "structure_from_the_learned_potentials": {"cell_angstrom": [10.5, 10.5, 29.0], "elements": "Si Si Si Si O Si O O O O O O O O Si O Si O O O O Si Si O Si O Si Si O Si O Si O O Si O O Si Si O Si O O O Si O Si O O O O O O O O Si O O O Si O O O O O O Si O O O Si O O O O Hf Hf Hf O O Hf O Hf O Hf O O Hf O O Hf Hf O O Hf Hf O O Hf Hf O O O O Hf O O Hf O Hf O O Hf O O O O O O O Hf O O O O Hf Hf O O O O O Hf Hf O O O O O O O O Hf Hf Ga O O O Ga O O O O O O Ga O Ga O Ga O W O Ga O O W", "tags": "10110101010010101001100110010000001010010001110011011111001011010101111012222222211112211112212111111122111221212121221211121121221112221212222211111111111111111111111", "positions_angstrom": [[7.096, 10.312, 10.704], [0.029, 0.477, 6.41], [9.529, 2.767, 11.2], [1.596, 1.858, 10.171], [0.359, 4.674, 5.771], [3.064, 6.164, 13.667], [9.82, 3.483, 7.793], [1.554, 0.69, 11.344], [0.684, 6.24, 7.981], [7.29, 9.082, 11.819], [0.181, 1.954, 5.759], [3.672, 9.9, 8.062], [10.028, 7.363, 10.36], [10.15, 7.222, 5.782], [4.654, 4.091, 9.635], [7.643, 7.976, 5.86], [10.339, 6.085, 9.377], [6.54, 6.491, 7.658], [8.519, 3.264, 5.49], [5.941, 10.248, 9.558], [10.018, 3.682, 12.469], [5.299, 6.483, 8.67], [2.772, 0.63, 7.461], [5.15, 2.9, 10.557], [0.236, 0.475, 12.36], [7.267, 3.893, 7.712], [9.726, 9.904, 8.931], [5.613, 2.238, 11.954], [4.418, 3.445, 8.161], [9.18, 8.419, 6.286], [9.658, 9.838, 5.611], [4.358, 3.107, 6.591], [4.987, 6.878, 5.579], [2.139, 1.494, 8.689], [2.143, 4.641, 11.066], [1.559, 10.446, 6.619], [2.31, 3.022, 11.016], [0.732, 6.16, 6.351], [6.57, 6.749, 6.07], [5.082, 7.899, 9.341], [3.713, 6.039, 6.242], [9.44, 8.628, 7.906], [3.912, 6.239, 7.846], [8.378, 3.324, 10.168], [4.562, 9.41, 9.393], [9.095, 7.458, 14.033], [8.556, 4.02, 8.667], [9.779, 0.637, 7.855], [6.731, 1.093, 11.595], [10.381, 9.368, 12.22], [2.232, 6.563, 5.849], [0.1, 2.378, 10.032], [5.745, 5.286, 9.646], [3.848, 9.436, 10.855], [9.406, 1.283, 11.931], [0.491, 8.507, 10.943], [7.074, 5.351, 5.419], [8.817, 5.601, 8.99], [2.378, 5.096, 12.607], [9.993, 3.36, 6.182], [0.763, 5.134, 10.348], [4.314, 1.613, 12.633], [3.708, 4.437, 5.894], [0.586, 9.575, 9.704], [3.584, 1.677, 6.502], [1.888, 7.849, 11.318], [7.146, 3.866, 6.088], [3.392, 5.007, 10.129], [3.91, 7.245, 12.751], [8.501, 10.238, 9.91], [3.188, 8.534, 12.053], [5.812, 2.971, 5.857], [0.648, 5.702, 19.81], [0.606, 6.544, 23.528], [7.609, 6.544, 23.521], [4.108, 10.425, 22.05], [5.858, 2.59, 23.151], [7.608, 10.427, 22.052], [5.858, 4.06, 21.758], [9.36, 6.589, 21.565], [9.357, 2.589, 23.157], [6.128, 8.395, 18.665], [4.072, 9.053, 18.544], [9.162, 8.458, 18.953], [0.438, 9.349, 18.064], [5.859, 6.588, 21.565], [9.359, 4.06, 21.767], [8.983, 0.811, 16.161], [9.63, 0.443, 18.108], [6.023, 1.368, 14.982], [4.342, 4.89, 16.713], [7.609, 5.175, 22.048], [7.604, 3.737, 23.578], [2.116, 8.332, 18.595], [0.608, 5.177, 22.053], [0.378, 3.992, 17.38], [4.082, 5.245, 19.993], [0.245, 10.096, 16.067], [5.658, 6.497, 19.419], [2.207, 1.515, 19.47], [0.556, 2.737, 19.045], [0.761, 0.037, 19.962], [2.355, 1.34, 21.568], [2.357, 9.313, 21.767], [9.105, 1.797, 19.418], [8.806, 2.61, 17.403], [4.112, 6.683, 17.749], [0.606, 10.427, 22.054], [5.86, 1.337, 21.568], [9.354, 6.504, 19.356], [2.354, 6.591, 21.57], [10.423, 4.804, 15.347], [4.108, 5.176, 22.049], [8.652, 2.391, 14.743], [4.11, 6.542, 23.523], [7.588, 5.857, 19.944], [9.357, 9.312, 21.762], [4.109, 3.735, 23.576], [4.142, 0.127, 19.811], [5.859, 9.309, 21.761], [5.656, 1.95, 19.621], [7.42, 2.993, 19.471], [2.116, 0.453, 17.747], [0.607, 1.295, 23.528], [5.944, 4.945, 18.086], [2.585, 6.383, 19.286], [2.358, 2.589, 23.154], [9.168, 5.09, 17.878], [7.606, 8.986, 23.578], [0.605, 8.987, 23.579], [4.514, 9.975, 16.727], [1.807, 6.929, 14.39], [0.084, 6.786, 15.24], [2.357, 7.84, 23.155], [4.109, 8.984, 23.577], [0.608, 3.737, 23.581], [7.555, 0.324, 19.837], [7.608, 1.294, 23.527], [2.18, 4.886, 17.58], [4.107, 1.293, 23.522], [2.358, 4.062, 21.764], [9.357, 1.34, 21.571], [5.858, 7.838, 23.151], [9.357, 7.838, 23.151], [1.574, 0.888, 15.984], [0.104, 7.48, 17.047], [8.619, 10.274, 14.26], [4.08, 7.747, 20.032], [7.512, 4.008, 17.616], [5.87, 1.442, 17.726], [3.935, 5.46, 14.843], [6.526, 4.088, 15.946], [7.655, 10.072, 16.779], [2.753, 9.53, 13.211], [0.626, 2.486, 15.956], [6.938, 3.052, 14.528], [4.015, 2.854, 16.607], [10.232, 3.214, 14.264], [0.916, 1.158, 13.685], [2.874, 0.817, 13.258], [6.353, 3.336, 12.875], [4.799, 1.209, 16.24], [3.857, 2.66, 19.476], [7.606, 9.485, 18.496], [6.53, 8.496, 14.453], [3.161, 1.001, 15.114], [7.931, 8.81, 13.565]]}, "structure_after_r2SCAN": {"cell_angstrom": [10.5, 10.5, 29.0], "elements": "Si Si Si Si O Si O O O O O O O O Si O Si O O O O Si Si O Si O Si Si O Si O Si O O Si O O Si Si O Si O O O Si O Si O O O O O O O O Si O O O Si O O O O O O Si O O O Si O O O O Hf Hf Hf O O Hf O Hf O Hf O O Hf O O Hf Hf O O Hf Hf O O Hf Hf O O O O Hf O O Hf O Hf O O Hf O O O O O O O Hf O O O O Hf Hf O O O O O Hf Hf O O O O O O O O Hf Hf Ga O O O Ga O O O O O O Ga O Ga O Ga O W O Ga O O W", "tags": "10110101010010101001100110010000001010010001110011011111001011010101111012222222211112211112212111111122111221212121221211121121221112221212222211111111111111111111111", "positions_angstrom": [[7.048, 10.346, 10.619], [0.029, 0.477, 6.41], [9.488, 2.722, 11.173], [1.58, 1.833, 10.167], [0.359, 4.674, 5.771], [2.898, 6.173, 13.581], [9.82, 3.483, 7.793], [1.551, 0.675, 11.358], [0.684, 6.24, 7.981], [7.041, 9.059, 11.667], [0.181, 1.954, 5.759], [3.672, 9.9, 8.062], [10.031, 7.35, 10.338], [10.15, 7.222, 5.782], [4.622, 4.095, 9.624], [7.643, 7.976, 5.86], [10.333, 6.075, 9.361], [6.54, 6.491, 7.658], [8.519, 3.264, 5.49], [5.913, 10.316, 9.461], [9.924, 3.682, 12.415], [5.299, 6.483, 8.67], [2.772, 0.63, 7.461], [5.081, 2.853, 10.486], [0.194, 0.415, 12.337], [7.267, 3.893, 7.712], [9.726, 9.904, 8.931], [5.562, 2.215, 11.878], [4.418, 3.445, 8.161], [9.18, 8.419, 6.286], [9.658, 9.838, 5.611], [4.358, 3.107, 6.591], [4.987, 6.878, 5.579], [2.139, 1.494, 8.689], [2.094, 4.612, 11.023], [1.559, 10.446, 6.619], [2.282, 2.998, 11.009], [0.732, 6.16, 6.351], [6.57, 6.749, 6.07], [5.119, 7.914, 9.319], [3.713, 6.039, 6.242], [9.44, 8.628, 7.906], [3.912, 6.239, 7.846], [8.356, 3.292, 10.138], [4.572, 9.414, 9.364], [8.805, 7.479, 13.824], [8.556, 4.02, 8.667], [9.779, 0.637, 7.855], [6.753, 1.143, 11.512], [10.373, 9.318, 12.188], [2.232, 6.563, 5.849], [0.076, 2.324, 10.023], [5.714, 5.289, 9.662], [3.877, 9.424, 10.833], [9.387, 1.245, 11.91], [0.494, 8.489, 10.911], [7.074, 5.351, 5.419], [8.817, 5.601, 8.99], [2.256, 5.068, 12.556], [9.993, 3.36, 6.182], [0.714, 5.078, 10.305], [4.314, 1.477, 12.527], [3.708, 4.437, 5.894], [0.588, 9.583, 9.694], [3.584, 1.677, 6.502], [1.907, 7.847, 11.227], [7.146, 3.866, 6.088], [3.348, 4.995, 10.106], [3.857, 7.164, 12.679], [8.491, 10.22, 9.904], [3.203, 8.494, 12.0], [5.812, 2.971, 5.857], [0.232, 5.762, 19.622], [0.173, 6.597, 23.343], [7.177, 6.597, 23.336], [3.676, 10.478, 21.865], [5.426, 2.643, 22.966], [7.176, 10.48, 21.867], [5.426, 4.113, 21.573], [8.928, 6.642, 21.38], [8.925, 2.642, 22.972], [5.764, 8.431, 18.543], [3.708, 9.096, 18.386], [8.79, 8.482, 18.709], [0.079, 9.456, 17.82], [5.427, 6.641, 21.38], [8.927, 4.113, 21.582], [8.521, 0.844, 15.984], [9.163, 0.442, 17.917], [5.827, 1.497, 14.957], [3.919, 4.936, 16.679], [7.176, 5.228, 21.862], [7.172, 3.79, 23.393], [1.737, 8.422, 18.428], [0.176, 5.23, 21.868], [0.016, 4.083, 17.272], [3.638, 5.325, 19.823], [-0.183, 10.257, 15.861], [5.248, 6.545, 19.257], [1.855, 1.53, 19.27], [0.19, 2.784, 18.865], [0.32, 0.126, 19.762], [1.923, 1.394, 21.383], [1.925, 9.366, 21.582], [8.758, 1.81, 19.252], [8.457, 2.662, 17.247], [3.772, 6.778, 17.618], [0.174, 10.48, 21.868], [5.428, 1.39, 21.382], [8.931, 6.574, 19.214], [1.922, 6.644, 21.384], [10.052, 4.971, 15.255], [3.676, 5.229, 21.864], [8.386, 2.466, 14.583], [3.678, 6.595, 23.338], [7.171, 5.909, 19.767], [8.925, 9.365, 21.576], [3.677, 3.788, 23.391], [3.662, 0.191, 19.633], [5.427, 9.362, 21.576], [5.284, 2.185, 19.503], [7.133, 3.078, 19.375], [1.688, 0.534, 17.503], [0.175, 1.348, 23.343], [5.495, 4.828, 18.064], [2.161, 6.497, 19.145], [1.926, 2.642, 22.968], [8.792, 5.171, 17.736], [7.174, 9.039, 23.393], [0.173, 9.04, 23.394], [4.229, 10.065, 16.625], [1.608, 6.974, 14.192], [-0.152, 6.9, 14.999], [1.925, 7.892, 22.97], [3.676, 9.037, 23.392], [0.176, 3.79, 23.396], [7.176, 0.36, 19.683], [7.176, 1.347, 23.342], [1.828, 4.988, 17.454], [3.675, 1.346, 23.337], [1.926, 4.115, 21.579], [8.925, 1.393, 21.386], [5.426, 7.891, 22.966], [8.925, 7.891, 22.966], [1.223, 0.995, 15.675], [-0.177, 7.641, 16.758], [8.2, 10.266, 14.101], [3.681, 7.82, 19.895], [7.168, 4.077, 17.507], [5.539, 1.545, 17.677], [3.684, 5.464, 14.793], [6.287, 4.264, 15.839], [7.201, 10.091, 16.598], [2.791, 9.461, 13.186], [0.408, 2.681, 15.77], [6.685, 3.197, 14.464], [3.704, 2.907, 16.516], [9.929, 3.394, 14.226], [0.865, 1.003, 13.677], [2.842, 0.745, 13.157], [6.183, 3.394, 12.777], [4.528, 1.292, 16.147], [3.435, 2.755, 19.342], [7.228, 9.54, 18.327], [6.165, 8.39, 14.314], [2.954, 1.092, 14.998], [7.562, 8.772, 13.44]]}, "run_times": ["melt and quench of 2 cells with the learned potential PET-MAD, 64 runs (167 atoms): 2,090 to 6,713 s each on 4 vCPUs (AMD EPYC, Intel Xeon).", "r²SCAN relaxation, 127 runs (167 atoms): 114 to 1,337 s each on 16 vCPUs (AMD EPYC, Intel Xeon).", "HSE06 single point, 4 runs (167 atoms): 432 to 1,443 s each on 16 vCPUs (AMD EPYC, Intel Xeon)."]}